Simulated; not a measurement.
{"formula": "PbCO3", "space_group": "Pnma", "property": "point defect", "of": {"defect": "O vacancy", "site": ["O", "8d", 0.0906, 0.0351, 0.8155]}, "method": {"name": "DD-RSH-CAM supercell at one k-point, with the atoms held where r²SCAN left them after a search in PBEsol, and corrected for its size", "program": "VASP 6.6.1, with our DFT code for the band gap and the permittivities, and pydefect 0.10.1 for the correction", "known_error": "Seven anion vacancies' levels were 0.2 eV from measured ones on average."}, "notes": ["In our tests on nine oxides of Zn, Cd or main-group metals, DD-RSH-CAM's gap was always wider than the measured one, by 0.7 eV on average. So this gap may be too wide, and levels may lie nearer one edge or both than is given.", "The remaining notes are on the crystal's structure and ground state.", "The gap in r²SCAN is typically 20 to 30% too narrow, by our tests.", "With spin–orbit coupling a gap in r²SCAN is usually too narrow, so it needn't be nearer the real one than the gap without."], "caution": "Some of these results are doubtful; see the notes after them.", "structure": {"cell": {"a": 6.094, "b": 5.189, "c": 8.529}, "sites": [["Pb", "4c", 0.2459, 0.25, 0.0831], ["C", "4c", 0.0886, 0.25, 0.7397], ["O", "4c", 0.097, 0.25, 0.5888], ["O", "8d", 0.0906, 0.0351, 0.8155]], "relaxed_in": "r²SCAN", "starting_structure": "a calculated one from the Materials Project"}, "values": {"host_band_gap_eV": 5.91, "stable_charges": [2, 0], "further_charges_may_be_stable": true, "transition_levels": [{"charges": "+2/0", "above_valence_band_eV": 3.58, "below_conduction_band_eV": 2.33}]}, "ground_state": {"method": "r²SCAN", "program": "our DFT code", "energy_above_hull_meV_per_atom": 0, "magnetic_order": "none"}, "notes_on_the_results": {"notes": ["Charges from +2 to 0 were calculated, in a supercell of 80 atoms whose images lie 10.5 Å apart. There, at one mean-value k-point, away from Γ, VASP relaxed six defect structures with PBEsol, and then, with r²SCAN, the best at each charge that the defect held. A relaxation stops, often at its first step in the second functional, once it is predicted to gain under 4 meV more in the first or 8 meV in the second, and that gain is counted. One that runs out of steps may have up to 50 meV left. The size correction (after Kumagai and Oba) uses a static permittivity of 20 to 34 by axis. Of two sites it is on the one that is lowest at a charge of +2, by 0.15 eV in PBEsol. Its other charges were started only there, and on another site its levels may differ.", "VASP then ran DD-RSH-CAM on three of the defect's structures and on the perfect cell, with the atoms held. Those are the states that were stable in r²SCAN or might become so, and the hybrid hasn't tested any other charge. The valence-band top is the perfect cell's highest level, moved by r²SCAN's step from its k-point to the true top, and the gap of 5.9 eV is DD-RSH-CAM's by our DFT code. These values leave out spin–orbit coupling, which narrows the ground state's gap by 0.27 eV. DD-RSH-CAM's share of exact exchange falls from 100% at short range to 26% at long range, which is the inverse of the crystal's electronic permittivity, and is half way between at 0.4 Å.", "As the Fermi level rises through the gap, the defect's charge goes from +2 to 0. (+2/0) lies 3.58 eV above the valence-band top and 2.33 eV below the conduction-band bottom. It takes more than one electron at once (negative U), and there the charge +1 lies 0.15 eV higher. No negative state was found to be stable in the gap.", "Counting from the valence-band top, the study from r²SCAN's energies, in HSE06's gap of 4.6 eV, has (+2/0) at 2.55 eV. That puts (+2/0) 2.08 eV below HSE06's conduction-band bottom.", "At a charge of +2, its nearest C (at first 1.29 Å away) moves about 0.5 Å outwards. At a charge of 0, its nearest C (at first 1.29 Å away) moves about 0.25 Å inwards.", "At a charge of +1, DD-RSH-CAM leaves a force of 1.3 eV/Å, net of any in the perfect cell, on an atom of a localised state that misses being stable by 0.15 eV, so that state might gain up to some tenths of an eV by relaxing.", "No run was made at a negative charge, since the search stops where PBEsol shows no level of the defect's own for more electrons, so such a state isn't ruled out.", "The remaining notes are on the crystal's structure and ground state.", "The crystal's relaxation began in space group P2_1/c with 20 atoms in the primitive cell, and ended within 0.03 Å of the higher symmetry of space group Pnma."]}, "run_times": {"this_property": ["Our DFT code, r²SCAN DFPT permittivity and Born charges with their ground state (20 atoms, 36 k-points, further k-points of its own for the field's response): 16 s on 16 vCPUs (Intel Xeon).", "Our DFT code, RPA@r²SCAN dielectric matrix at one q-point with its ground state (20 atoms, 2 k-points, 1,125 empty bands, 150 eV screening cutoff): 30 s on 16 vCPUs (Intel Xeon).", "Our DFT code, DD-RSH-CAM single point (20 atoms, 24 k-points): 42 s on 16 vCPUs (Intel Xeon).", "Our DFT code, DD-RSH-CAM's screened stand-in single point with band energies (20 atoms, 24 k-points, bands at 1 k-point): 69 s on 16 vCPUs (Intel Xeon).", "Our DFT code, r²SCAN single point, 2 runs (20 atoms): 13 s (36 k-points) and 24 s (144 k-points) on 4 vCPUs (AMD EPYC).", "Our DFT code, HSE06 single point with band energies (20 atoms, 24 k-points, bands at 1 k-point): 44 s on 16 vCPUs (AMD EPYC).", "Our DFT code, r²SCAN single point with band energies (20 atoms, 90 k-points, bands at 4 k-points): 19 s on 4 vCPUs (AMD EPYC).", "Our DFT code, r²SCAN DFPT Γ-point phonons, permittivity and Born charges with their ground state (20 atoms, 36 k-points, further k-points of its own for the field's response): 36 s on 16 vCPUs (AMD EPYC).", "pydefect, finite-size charge corrections, 9 runs: 2 to 3 s each on 4 vCPUs, summing to 19 s.", "Its runs, timed or not, include those on the perfect crystal, and the semilocal search for the defect's structures."]}}